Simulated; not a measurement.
{"formula": "C8H9BrOS", "space_group": "P-1", "property": "orbital make-up of the electronic states", "method": {"name": "r²SCAN+rVV10, with Löwdin's projections of the states", "program": "our DFT code", "known_error": "In our tests on 61 crystals, our DFT code and VASP agreed within 0.05 eV on a centre and 1 point on a share nine times in ten, but another choice of orbitals often changes a share by 10 to 60% of itself, and typically moves a centre by 0.1 eV, or by 0.3 for an early metal's d and 0.7 for a metal's p."}, "notes": ["Our DFT code projects the states on free atoms' orbitals, made orthogonal by Löwdin's method, and our own script averages over energy, so counts and shares are approximate.", "A shell's centre is the mean energy of the middle 80% of its filled states, over all its element's atoms, and its marks are the means around their 10% and 90% points. Its count includes its share of the bonds, so a formally empty shell has one too.", "Energies are from the valence-band top, and states are counted down to −12 eV. A shell may have gaps between its marks, so its centre is a mean and needn't be a level. Weight in a distant band can pull a mark far out, and the centre too.", "The shares of the highest filled and the lowest empty state are means over any states that are degenerate with them. Those within 0.3 eV can differ, since a flatter band nearby can outweigh that state.", "The rest of the states lies in shells that aren't named, such as most elements' outer s, or in no orbital, as between the atoms.", "These states are calculated without spin–orbit coupling, which would split Br 4p.", "The remaining notes are on the crystal's structure and ground state.", "In a crystal of molecules, the gap in r²SCAN+rVV10 was typically 35 to 45% narrower than by G₀W₀ in our tests."], "caution": "Some of these results are doubtful; see the notes after them.", "structure": {"cell": {"a": 6.374, "b": 7.519, "c": 8.589, "alpha": 82.34, "beta": 89.38, "gamma": 81.07}, "sites": [["C", "2i", 0.0061, 0.2754, 0.1578], ["C", "2i", 0.0447, 0.2544, 0.4644], ["C", "2i", 0.1046, 0.1756, 0.0538], ["C", "2i", 0.137, 0.2216, 0.3077], ["C", "2i", 0.2962, 0.0625, 0.1391], ["C", "2i", 0.3526, 0.2975, 0.2848], ["C", "2i", 0.4593, 0.1943, 0.1548], ["C", "2i", 0.4664, 0.255, 0.4426], ["H", "2i", -0.0438, 0.1478, 0.5141], ["H", "2i", 0.0619, 0.616, 0.548], ["H", "2i", 0.0736, 0.1846, 0.9292], ["H", "2i", 0.1254, 0.6141, 0.8606], ["H", "2i", 0.3607, 0.9335, 0.1004], ["H", "2i", 0.3864, 0.8818, 0.8055], ["H", "2i", 0.425, 0.6502, 0.5414], ["H", "2i", 0.4786, 0.2826, 0.0462], ["H", "2i", 0.443, 0.8817, 0.5468], ["O", "2i", 0.2212, 0.0341, 0.2984], ["S", "2i", 0.2653, 0.2661, 0.5961], ["Br", "2i", 0.2963, 0.5648, 0.2246]], "relaxed_in": "r²SCAN+rVV10", "starting_structure": "a measured one from the Crystallography Open Database"}, "values": {"filled_shells": {"C 2p": {"electrons_per_atom": 2.7, "centre_eV": -5.53, "lower_mark_eV": -9.5, "upper_mark_eV": -2.2}, "H 1s": {"electrons_per_atom": 0.7, "centre_eV": -6.24, "lower_mark_eV": -10.1, "upper_mark_eV": -3.3}, "O 2p": {"electrons_per_atom": 4.4, "centre_eV": -4.34, "lower_mark_eV": -9.0, "upper_mark_eV": -1.5}, "S 3p": {"electrons_per_atom": 4.0, "centre_eV": -2.38, "lower_mark_eV": -5.9, "upper_mark_eV": -0.1}, "Br 4p": {"electrons_per_atom": 5.1, "centre_eV": -2.6, "lower_mark_eV": -5.6, "upper_mark_eV": -1.5}}, "shares_within_0.3_eV_of_the_valence_band_top_percent": {"S 3p": 84, "H 1s": 7, "C 2p": 5, "Br 4p": 2, "the rest": 2}, "shares_within_0.3_eV_of_the_conduction_band_bottom_percent": {"C 2p": 49, "Br 4p": 20, "H 1s": 7, "O 2p": 2, "S 3p": 1, "the rest": 21}, "shares_of_the_highest_filled_state_percent": {"S 3p": 86, "H 1s": 5, "C 2p": 5, "Br 4p": 1, "the rest": 2}, "shares_of_the_lowest_empty_state_percent": {"C 2p": 48, "Br 4p": 20, "H 1s": 8, "O 2p": 2, "the rest": 22}}, "ground_state": {"method": "r²SCAN+rVV10", "program": "our DFT code", "energy_above_hull_meV_per_atom": 235, "magnetic_order": "none"}, "notes_on_the_results": {"notes": ["What a shell has below the lowest energy that is counted, as in the 2s bands of N, O and F, is left out, so its count can be short. That limit may run through a band here, so the marks and centres of H 1s may depend on it.", "The remaining notes are on the crystal's structure and ground state.", "Its volume ends 7% smaller than in the measured structure from which it began. The calculation leaves out thermal and zero-point expansion."]}, "run_times": {"this_property": ["Our DFT code, r²SCAN+rVV10 single point with density of states (40 atoms, 48 k-points, 504-point k-mesh for the density of states): 74 s on 16 vCPUs (Intel Xeon)."]}}